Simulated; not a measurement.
{"formula": "ScAm2NbO7", "space_group": "Imma", "property": "refractive index and optical absorption", "method": {"name": "r²SCAN by independent particles, moved to HSE06's gap, without excitons, local fields, phonons or spin–orbit coupling", "program": "dft", "known_error": "We have no test on magnets, and in our tests on 54 other crystals with direct gaps over 1.2 eV, it missed the refractive index measured below the gap by 3% on average."}, "notes": ["Spin–orbit coupling, which is left out, splits a partly filled f shell, and may change the gap and this spectrum markedly.", "The onsets share the error of HSE06's gap. We have no test on such magnets, and in our tests on four magnetic dioxides of actinides HSE06 missed the measured gap by 0.3 eV on average.", "The remaining notes are on the crystal's structure and ground state.", "Nearly all the compounds of Am from which the hull is built are copies of like elements' compounds, so a missing competing phase is likelier than usual.", "A partly filled 5f shell has several states in r²SCAN, and a calculation can end in one that is up to 0.1 eV per atom above the lowest, with another gap and another ranking of the magnetic orders. In our tests against measurement, r²SCAN bound trivalent americium too weakly, by about 0.8 eV for each Am atom, and tetravalent by 0.4. So it can make americium divalent where it really isn't.", "The ground state's moments on americium are the spins alone, without the orbital moments that spin–orbit coupling brings. In trivalent americium, the usual kind, the orbital moment cancels the spin, so americium may really have no moment.", "r²SCAN puts the filled 5f levels of americium too high and the empty ones too low, so the real gap may be much wider than r²SCAN's, as it was by 1.5 to 2 eV in our tests of three dioxides.", "The ground state's two gaps alone don't show whether spin–orbit coupling has inverted the bands.", "r²SCAN can choose the wrong magnetic order, or give one to a crystal that really has none."], "caution": "Some of these results are doubtful; see the notes after them.", "values": {"refractive_index_at_long_wavelengths": 2.2, "electronic_permittivity": 4.83, "refractive_index_at_589_nm": 2.3, "refractive_index_at_589_nm_by_polarisation": {"along a": 2.37, "along b": 2.24, "along c": 2.31}, "birefringence_at_long_wavelengths": 0.094, "birefringence_at_589_nm": 0.128, "abbe_number": null, "onset_of_direct_absorption_at_1_per_μm_eV": 2.73, "onset_above_band_gap_eV": 0.21, "onset_of_direct_absorption_at_10_per_μm_eV": 3.02, "direct_absorption_at_589_nm_per_μm": 0, "efficiency_of_an_ideal_solar_cell_0.5_μm_thick_by_direct_absorption_percent": 8.0}, "structure": {"cell": {"a": 7.359, "b": 7.514, "c": 10.501}, "sites": [["Sc", "4c", 0.25, 0.25, 0.25], ["Am", "4a", 0, 0, 0], ["Am", "4d", 0.25, 0.25, 0.75], ["Nb", "4b", 0, 0, 0.5], ["O", "4e", 0, 0.25, 0.1523], ["O", "4e", 0, 0.25, 0.5669], ["O", "4e", 0, 0.25, 0.8715], ["O", "16j", 0.1982, 0.0352, 0.3755]], "relaxed_in": "r²SCAN", "starting_structure": "a guess, made by putting other elements into another crystal's structure, with its cell estimated from like compounds, by learned potentials and a fit to DFT's volumes"}, "ground_state": {"method": "r²SCAN", "program": "dft", "energy_above_hull_meV_per_atom": 3, "magnetic_order": "ferromagnetic"}, "notes_on_the_results": {"notes": ["Every transition is moved up by 2.22 eV, which makes the least direct gap 2.56 eV, as in HSE06. The band gap in HSE06 is 2.51 eV, and without phonons nothing is absorbed between the two.", "The transition across r²SCAN's least direct gap, at Γ, is forbidden or nearly so: its Kane energy 2|p|²/m is under 0.01 eV. No transition at that point up to 3.0 eV higher has a mean Kane energy of 1 eV.", "The polarisations' onsets lie close together: their spread, from where one reaches 1 per μm to where all do, is 0.07 eV.", "Up to 10 eV, the mean ε₂, smoothed by 0.1 eV, has peaks of 2.4 at 3.1 eV, 1.2 at 4.6 eV, 5.6 at 7.3 eV and 4.9 at 8.6 eV.", "The mean index rises by 0.1383 from 656 to 486 nm, for an Abbe number of 9.4, which doesn't count, since the crystal absorbs at or near those wavelengths.", "Sunlight (AM1.5G) offers 6.1 mA/cm² above the band gap of 2.51 eV, of which a film 500 nm thick on a mirror, with no reflection at its front, absorbs 4.0 by direct transitions. With only the radiative loss of a perfect absorber with that gap, a film's efficiency would be 8.0%. That is as uncertain as the absorption near the edge.", "The shift exceeds the gap that it corrects, so the strength of the absorption near the edge is uncertain. Where that absorption is strong, the index is uncertain too, even at long wavelengths. In a magnet one shift for all transitions is crude, and those within an ion's own shell, which colour many such crystals, are missing. With Am, spin–orbit coupling could lower the edge by anything from almost nothing to about 1.2 eV, and no value from this spectrum is corrected for that. If p, d or f levels of Am form a band edge, spin–orbit coupling mixes them, which can brighten a weak or forbidden transition, though not one that parity forbids. r²SCAN misplaces the f levels of Am, so the transitions from or to them are unreliable."]}, "run_times": {"this_property": ["HSE06 single point with band energies, 2 runs (22 atoms, 3×3×3 k-mesh, bands at 5 k-points, spin-polarised): 5.4 to 5.7 min each on 16 vCPUs (Intel Xeon).", "PBEsol+U single point, 2 runs (22 atoms, 2×2×2 k-mesh, spin-polarised): 21 to 23 s each on 4 vCPUs (Intel Xeon).", "PBEsol+U search for the lowest filling of the orbitals (22 atoms, 2×2×2 k-mesh, spin-polarised, light settings): 23 s on 4 vCPUs (Intel Xeon).", "r²SCAN single point with independent-particle optics, 2 runs (22 atoms, 128 k-points, spin-polarised): 62 s (1 k-point for the optics, 94 empty bands) and 13 min (132 empty bands, k·p interpolation between the k-points) on 16 vCPUs (Intel Xeon).", "Together these used 6.8 vCPU-hours."]}}